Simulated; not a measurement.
{"formula": "Zr3Fe2Zn3", "space_group": "P-62m", "property": "orbital make-up of the electronic states", "method": {"name": "r²SCAN, with Löwdin's projections of the states", "program": "our DFT code", "known_error": "In our tests on 61 crystals, our DFT code and VASP agreed within 0.05 eV on a centre and 1 point on a share nine times in ten, but another choice of orbitals often changes a share by 10 to 60% of itself, and typically moves a centre by 0.1 eV, or by 0.3 for an early metal's d and 0.7 for a metal's p."}, "notes": ["Our DFT code projects the states on free atoms' orbitals, made orthogonal by Löwdin's method, and our own script averages over energy, so counts and shares are approximate.", "A shell's centre is the mean energy of the middle 80% of its filled states, over all its element's atoms, and its marks are the means around their 10% and 90% points. Its count includes its share of the bonds, so a formally empty shell has one too.", "In our tests against measurement (in arXiv:1505.05245 and arXiv:2007.11150), r²SCAN put the d states of Zn and Cd 1.6 to 3.2 eV too high.", "Energies are from the Fermi level, and states are counted down to −12 eV, or −17 for Zr 4d and Zn 3d. A shell may have gaps between its marks, so its centre is a mean and needn't be a level. Weight in a distant band can pull a mark far out, and the centre too.", "Densities of states are of both spins, and are converged to about 5%, except beside narrow peaks and in dips. Those at the Fermi level are averaged over about 0.1 eV, so beside a steep edge they take in its tail.", "The rest of the states lies in shells that aren't named, such as most elements' outer s, or in no orbital, as between the atoms. Most metals' empty p shells aren't projected on, so their neighbours' counts and shares take in part of that weight.", "The remaining notes are on the crystal's structure and ground state.", "r²SCAN puts the magnetic metals Cr, Fe and Co too low in energy beside many of their compounds, so one that has been made can seem unstable, most of all where that element is among its competing phases.", "r²SCAN can give a metal moments that are too large, or that the real one lacks, and can choose the wrong order."], "values": {"filled_shells": {"Zr 4d": {"electrons_per_atom": 3.4, "centre_eV": -2.08, "lower_mark_eV": -4.8, "upper_mark_eV": -0.5}, "Fe 3d": {"electrons_per_atom": 6.8, "centre_eV": -2.47, "lower_mark_eV": -3.7, "upper_mark_eV": -0.8}, "Zn 3d": {"electrons_per_atom": 9.9, "centre_eV": -7.35, "lower_mark_eV": -7.6, "upper_mark_eV": -7.1}}, "states_at_the_fermi_level_per_eV_per_atom": 0.68, "mean_states_per_eV_per_atom_in_ranges_from_the_fermi_level": {"−1.5 to 0 eV": 0.77, "−0.3 to 0 eV": 0.48, "0 to 0.3 eV": 0.9, "0 to 1.5 eV": 0.76}, "shares_at_the_fermi_level_percent": {"Zr 4d": 50, "Fe 3d": 24, "Zn 3d": 1, "the rest": 26}, "states_at_the_fermi_level_per_eV_per_atom_of_its_element": {"Zr 4d": 0.89, "Fe 3d": 0.65, "Zn 3d": 0.011}}, "structure": {"cell": {"a": 6.651, "c": 3.57}, "sites": [["Zr", "3f", 0.4058, 0, 0], ["Fe", "2d", "1/3", "2/3", 0.5], ["Zn", "3g", 0.7659, 0, 0.5]], "relaxed_in": "r²SCAN", "starting_structure": "a guess, made by putting other elements into a known structure and scaling its cell"}, "ground_state": {"method": "r²SCAN", "program": "our DFT code", "energy_above_hull_meV_per_atom": 157, "magnetic_order": "ferromagnetic"}, "notes_on_the_results": {"notes": ["Within 1.5 eV of the Fermi level the density of states, per eV and atom and averaged over about 0.1 eV, is highest (1.10) at the lower end of that range. Within 1.5 eV of the Fermi level it is lowest (0.45) at +1.10 eV."]}, "run_times": {"this_property": ["Our DFT code, r²SCAN single point with density of states (8 atoms, 360 k-points, 2,592-point k-mesh for the density of states, spin-polarised): 45 s on 16 vCPUs (AMD EPYC)."]}}